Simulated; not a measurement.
{"formula": "Nd2W3O12", "space_group": "C2/c", "property": "band gap", "method": {"name": "HSE06, without phonons or spin–orbit coupling, but for the values that name the coupling", "program": "our DFT code"}, "notes": ["Real 4f levels can lie within the gap, and absorb light below it.", "Coordinates of k are in the reciprocal axes of the conventional cell.", "The remaining notes are on the crystal's structure and ground state.", "Nd is calculated as trivalent, with its 4f electrons held in the core, so their moment and levels are left out. Its PAW file is pslibrary's, regenerated with an added f projector that was set by agreement with VASP.", "The ground state's values with spin–orbit coupling are our DFT code's without it, plus the changes that VASP finds in r²SCAN, since our DFT code can't add it with our PAW files that hold 4f electrons in the core."], "values": {"band_gap_eV": 5.28, "gap_type": "indirect", "valence_top_at": "zone-boundary point k = (0, 1, 0)", "conduction_bottom_at": "Γ", "least_direct_gap_eV": 5.36, "least_direct_gap_at": "Γ", "band_gap_with_spin_orbit_eV": 5.23, "least_direct_gap_with_spin_orbit_eV": 5.31}, "structure": {"cell": {"a": 7.797, "b": 11.645, "c": 11.599, "beta": 109.7}, "sites": [["Nd", "8f", 0.1795, 0.1265, 0.0943], ["W", "4e", 0, 0.8822, 0.25], ["W", "8f", 0.1555, 0.3556, 0.5489], ["O", "8f", 0.0122, 0.0406, 0.888], ["O", "8f", 0.0696, 0.2993, 0.9605], ["O", "8f", 0.1155, 0.2129, 0.4245], ["O", "8f", 0.1383, 0.4641, 0.4414], ["O", "8f", 0.1935, 0.2058, 0.7807], ["O", "8f", 0.2221, 0.4261, 0.6938]], "relaxed_in": "r²SCAN", "starting_structure": "a measured one from the Crystallography Open Database"}, "ground_state": {"method": "r²SCAN", "program": "our DFT code", "energy_above_hull_meV_per_atom": 0, "band_gap_eV": 4.21, "band_gap_with_spin_orbit_eV": 4.16, "magnetic_order_without_4f_moments": "none"}, "notes_on_the_results": {"notes": ["The gap with spin–orbit coupling is HSE06's, less the 0.05 eV that the coupling takes from the gap in VASP's r²SCAN on this structure. That is only an estimate. The least direct gap with it is estimated in the same way. The coupling can't be added in our DFT code, since our PAW files with 4f electrons in the core are only scalar-relativistic."], "on_the_method": {"known_error": "In our tests on 35 oxides of early transition metals to which it gave over 4 eV, HSE06's gap was always wider than the measured one, mostly an edge of absorption, by 1.0 eV on average."}}, "run_times": {"this_property": ["Our DFT code, HSE06 single point with band energies (34 atoms, 12 k-points, bands at 4 k-points): 4.7 min on 16 vCPUs (AMD EPYC)."]}}